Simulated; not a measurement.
{"formula": "Zr4CoAu", "space_group": "P4/mcc", "property": "optical response and colour of a metal", "method": {"name": "r²SCAN", "program": "dft", "known_error": "In our tests on 21 metals, its reflectance near 633 nm missed the measured one by 4 percentage points in the median, but by 19 to 28 in copper, TiN and AuAl₂, and in an earlier test by 38 in VN."}, "notes": ["The spectrum is that of independent particles, without local fields or spin–orbit coupling. The free electrons' damping isn't calculated, but taken as 0.1 eV. The transitions between bands are smeared by 0.1 eV, and their lifetimes, which would smooth peaks and dips, are left out.", "A reflectance is a flat surface's at normal incidence, and the colour is that of its mirror reflection in daylight. They and ε are means over polarisations. The film is free-standing and has that mean ε, and the sunlight is AM1.5G. The sphere is far smaller than the wavelength, and a value for a range is a mean over photon energy.", "The lowest plasmon is taken as the first energy at which ε₁ rises through zero with an ε₂ under 2, or under 5 if that zero is sharp. The strongest peak of energy loss can lie far higher. Over 8 eV ε₁ often grazes zero, so the plasmon can be many eV wide, and another zero could have counted. Its energy hasn't been tested against measurement.", "The remaining notes are on the crystal's structure and ground state.", "r²SCAN puts the magnetic metals Cr, Fe and Co too low in energy beside many of their compounds, so one that has been made can seem unstable, most of all where that element is among its competing phases."], "structure": {"cell": {"a": 6.566, "c": 5.514}, "sites": [["Zr", "8m", 0.148, 0.3205, 0], ["Co", "2a", 0, 0, 0.25], ["Au", "2c", 0.5, 0.5, 0.25]], "relaxed_in": "r²SCAN", "starting_structure": "a calculated one from the Alexandria database"}, "values": {"unscreened_plasma_energy_of_free_electrons_eV": 2.04, "least_unscreened_plasma_energy_over_polarisations_eV": 1.96, "polarisation_of_plasmon_and_onset": "along c", "lowest_plasmon_eV": 15.46, "interband_onset_eV": null, "reflectance_percent": {"450 nm": 53, "550 nm": 57, "633 nm": 59, "650 nm": 61}, "permittivity_at_633_nm": {"ε1": -6.3, "ε2": 17}, "interband_ε2": {"0.5 eV": 138, "0.75 eV": 78, "1 eV": 52, "1.25 eV": 42, "1.5 eV": 30, "2 eV": 17, "3 eV": 14, "5 eV": 8.2}, "plasmonic_quality_−ε1/ε2_at_633_nm": 0.37, "colour_CIELAB": {"L*": 80, "a*": 1, "b*": 3, "C*": 3}, "sunlight_absorbed_by_an_opaque_piece_percent": 36, "daylight_through_a_10_nm_film_percent": 25, "width_of_hyperbolic_range_eV": 0.0, "absorption_of_a_small_sphere_in_water_um2_per_um3": {"400 to 700 nm": 16, "700 to 1350 nm": 4.0}, "mean_interband_ε2_from_800_to_2500_nm": 61}, "ground_state": {"method": "r²SCAN", "program": "dft", "energy_above_hull_meV_per_atom": 67, "magnetic_order": "none"}, "notes_on_the_results": {"notes": ["The free electrons' plasma energy is 2.04 eV (2.0 across c and 2.2 along c). The plasmon is given for light polarised along c, where the crystal conducts best. With the transitions between bands, the lowest plasmon lies at 15.46 eV, where that polarisation's ε₁ rises through zero and ε₂, with the free electrons' part, is 0.75.", "For light polarised along c, the ε₂ of the transitions between bands is already over 1 at 0.3 eV, the lowest energy that is looked at, so no onset is given. A clear window, in which it stays under 1 just above the plasmon, is looked for only where the plasmon lies under 5 eV.", "At 633 nm, depending on the polarisation, it reflects 56% across c and 66% along c, a contrast of 9 points by the unrounded values.", "The absorption of a small sphere of it in water has no strong, clear peak between 0.5 and 5 eV, but rises to 61 μm² per μm³ by 5 eV. The sphere's plasmon needs ε₁ near −3.5 and a small ε₂.", "From 0.35 eV to 0.41 eV, ε₁ is negative for one polarisation and positive for another. But to count as hyperbolic it has to be larger in size than ε₂ in both, and no such range is 0.05 eV wide. Within that stretch it comes nearest at 0.40 eV, where ε is −8.2 + 176i across c and 8.2 + 189i along c."]}, "run_times": {"this_property": ["r²SCAN single point with independent-particle optics (12 atoms, 250 k-points, 205 bands, k·p interpolation between the k-points): 1.9 min on 4 vCPUs (AMD EPYC)."]}}